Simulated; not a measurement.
{"formula": "CuP2O6", "space_group": "C2/c", "property": "magnetic ground state among collinear orders", "method": {"name": "r²SCAN", "program": "dft", "known_error": "On insulators without a U in our tests, it told rightly whether a magnet has a net moment or is an antiferromagnet in 124 of 135, missed measured ordered moments by 0.4 μB on average, and gave an order to 9 of 22 that really have none. Its competing phases and elements may have used any of our builds. Put on one zero, their energies agreed within 0.13 meV per atom in nine of ten, but about one magnetic run in fifty ended in another state."}, "notes": ["The moments are spins alone, and a site's is that within a sphere whose radius is about 0.4 of its atom's shortest bond.", "A label such as O1 counts that element's sites, in the structure's order.", "A crystal with this formula and space group has been made, but this one began from another, predicted structure, and needn't have the same arrangement of atoms."], "caution": "Some of these results are doubtful; see the notes after them.", "structure": {"cell": {"a": 9.923, "b": 8.854, "c": 4.956, "beta": 110.79}, "sites": [["Cu", "4e", 0, 0.1109, 0.25], ["P", "8f", 0.2144, 0.4068, 0.2427], ["O", "8f", 0.1228, 0.0803, 0.6453], ["O", "8f", 0.1483, 0.2554, 0.1827], ["O", "8f", 0.153, 0.4927, 0.4586]], "relaxed_in": "r²SCAN", "starting_structure": "a calculated one from the Materials Project"}, "values": {"magnetic_order": "antiferromagnetic", "kind_of_order_is_decided_in_this_method": false, "net_moment_μB_per_formula_unit": 0.0, "site_moments_μB": {"Cu": [0.75, -0.75], "O1": [0.03, -0.03]}, "list_of_orders": [{"order": "the ground state's order (spins opposed in all of the Cu–Cu pairs at 3.16 Å and all at 5.30 Å)", "energy_meV_per_magnetic_atom": -0.3}, {"order": "spins opposed in half of the Cu–Cu pairs at 3.16 Å and half at 5.30 Å", "energy_meV_per_magnetic_atom": -0.1}, {"order": "spins opposed in all of the Cu–Cu pairs at 3.16 Å and half at 5.30 Å", "energy_meV_per_magnetic_atom": 0.0}, {"order": "parallel spins", "energy_meV_per_magnetic_atom": 0}]}, "ground_state": {"method": "r²SCAN", "program": "dft", "energy_above_hull_meV_per_atom": 14}, "notes_on_the_results": {"notes": ["By their coarse meshes of k-points, the list's energies can be several meV off.", "The lowest orders that were compared lie within 1 meV per magnetic atom of each other, so in this method the crystal would order only below about 10 K, if at all, unless other pairs of spins couple more strongly.", "The crystal lies 14 meV per atom above another structure of this formula, a measured one (COD 1007060) in space group C2/c too but with its atoms arranged differently.", "The magnetic order is undecided, since the lowest states are too close to rank with confidence. One of them has a net moment of 1.0 μB per formula unit, and the values are for another. Spins are opposed in all of the Cu–Cu pairs at 3.16 Å. The spins form alternating (001) layers, 2.3 Å apart.", "This is the lowest state found from 11 collinear starts. The list's distances and energies, per Cu, are from rougher runs with fewer k-points, on the structure relaxed from parallel spins. With the full k-points, and relaxed only where that promised a gain, this state lies 0.3 meV per Cu below parallel spins. Relaxing this order promised next to no gain, so its structure is the one to which the parallel start relaxed. The gap depends on the order: in r²SCAN and on the same k-points, another state, with a net moment of 1.0 μB per formula unit, has a gap that is 0.26 eV narrower. In the rougher runs, an opposed order at +0.3 meV per Cu has a gap in r²SCAN that is 0.40 eV wider than parallel spins'. The list leaves out further states, from +0.1 up.", "Without a U, the gap in r²SCAN of a compound with moments on an open d shell can be several times too narrow."]}}